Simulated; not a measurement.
{"formula": "Cu3Co3Se8", "space_group": "R-3m", "property": "band gap", "method": {"name": "HSE06, without phonons or spin–orbit coupling", "program": "dft", "known_error": "In our tests HSE06 closed several narrow gaps, of up to 0.3 eV, and an optical one of 0.75 eV. A zero can also be false where the real crystal has a lower symmetry."}, "notes": ["The calculation keeps the crystal's symmetry, so it could miss a gap that needs orbitals or charges to order, or atoms to pair."], "structure": {"cell": {"a": 7.034, "c": 17.681}, "sites": [["Cu", "3a", 0, 0, 0], ["Cu", "6c", 0, 0, 0.3734], ["Co", "9d", 0.5, 0, 0.5], ["Se", "6c", 0, 0, 0.238], ["Se", "18h", 0.1536, 0.8464, 0.091]], "relaxed_in": "r²SCAN", "starting_structure": "a calculated one from the Alexandria database"}, "values": {"band_gap_eV": 0.0}, "ground_state": {"method": "r²SCAN", "program": "dft", "energy_above_hull_meV_per_atom": 23, "band_gap_eV": 0.0, "magnetic_order": "none"}, "run_times": {"this_property": ["HSE06 single point with band energies (14 atoms, 4×4×4 k-mesh, bands at 5 k-points): 55 s on 16 vCPUs (AMD EPYC).", "HSE06 single point (14 atoms, 4×4×4 k-mesh): 26 s on 16 vCPUs (AMD EPYC).", "Together these used 22 vCPU-minutes."]}}